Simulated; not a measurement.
{"step": "Ru(C2H5)Cp(CO)2* → Ru(C2H5)(CO)2* + (Cp)*", "covered_by": "CO*, 15 in the cell, or 8.9 a nm²", "abbreviations": {"Cp": "cyclopentadienyl, C5H5"}, "face": "Ru(10-15)", "about": "Part of a network of reactions for the thermal atomic layer deposition of Ru on itself. The slab was cut from the crystal at rev-vdW-DF2's lattice (a = 2.711, c = 4.276 Å), and is 7.2 Å thick, with its lowest 50% of atoms held. It has narrow (0001) terraces, between steps of both close-packed sorts. In rev-vdW-DF2's tests of this slab with Cl, CO and an adatom, a finer k-mesh than the energies' moved an energy of adsorption by up to 0.01 eV (0.6%), a wider cell (where the site was the same) by 0.01 eV (0.6%), and more held layers by 0.13 eV (7.0%), where the percentages are of those energies' mean size.", "method": "Plane-wave PAW DFT in our DFT code. rev-vdW-DF2 made the structures and vibrations, from starts that learned potentials proposed, and r²SCAN+rVV10, optB88-vdW and RPBE are single points on those structures. optB88-vdW is close kin to rev-vdW-DF2, so their agreement shows little. RPBE has no dispersion, so it binds large fragments too weakly, to the slab and to each other. A star marks what is adsorbed. Energies are electronic, with no zero-point energy unless they say so. PET-MAD ran with D3 dispersion. The slab is Ru100, with its lowest 50 atoms held, in a cell of 1.69 nm² by 25 Å, with a dipole correction. Its k-mesh is 2×2 shifted for structures and 2×2 shifted for energies, which are extrapolated from a Gaussian smearing of 0.2 eV. Each energy had a search for lower electronic states. rev-vdW-DF2's also tested for a magnet, and the other methods have spin only where it found one. In a bond or a structure the slab's atoms are marked (s) and the layer's (l), and z is from the slab's highest atom under the layer alone. Atoms count as bonded within 1.22 times the sum of their covalent radii plus 0.1 Å, and hollows of different stacking aren't told apart. Wavenumbers are with the slab held still, so by the reduced mass the stretch of a bond to one of its atoms is too low, by up to about half where that atom is much the lighter. The layer is held still too, so the stretch of a heavy atom's bond to one of its light atoms can be several times too low. The layer's copies are spectators, and whatever the equation names is added to them. Every structure has that same count, which stay whole on the slab but are arranged anew, and its energy is taken against the layer alone, as its own search arranged it, which needn't be the lowest way. What is added can squeeze the spectators into the rest of a small cell, which can cost more than on a wide face at this coverage. Only a metal atom that is added, bare or in a complex, may bond to spectators, and not if one of its ligands is their like. Any other bond to one counts as another species, and so as another step. Whether such a layer would form, or last at a process's temperature, isn't tested here. Each reactant and product is at its lowest found, in a cell of its own with the whole layer. But Ru(C2H5)Cp(CO)2* was sought by landing the free molecule, so a lower form may lie behind a barrier. A path may pass through such a form, and the values still count from the given one.", "the_layer_alone_in_rev-vdW-DF2": {"copies_by_their_bonds": {"C to 2 Ru": 7, "C to 1 Ru": 3, "C to 3 Ru": 3, "C to 4 Ru; O to 1 Ru": 1, "C to 3 Ru; O to 1 Ru": 1}}, "search": "The learned potential PET-MAD began 32 scans, tried tops in 96 further arrangements of the spectators, and refined the lowest. Another search began from a low pose of Ru(C2H5)Cp(CO)2* that DFT had relaxed. DFT tried only the lowest few paths, and a lower one may exist. Moves between sites, of the spectators too, are taken to be faster than the step.", "known_errors": ["Against 15 barriers of small molecules on Ru, Rh, Ir and NiAl, derived from measurements (three are those of functionals that match molecular beams, one of them RPBE), the mean absolute error was 0.41 eV (46% of the mean size) in rev-vdW-DF2, 0.50 (55%) in r²SCAN+rVV10, 0.35 (39%) in optB88-vdW and 0.16 (18%) in RPBE. On average rev-vdW-DF2 put the 7 from the gas 0.56 eV (77%) too low, the 5 splittings on the surface 0.29 eV (31%) too low and the 3 recombinations 0.28 eV (22%) too high. In rev-vdW-DF2, 29 differences between them of over 0.2 eV (0.87 on average) were 58% off, and 86% had the right sign. So rev-vdW-DF2 missed our pass mark (0.2 eV and 25%, with differences under 50% off and 85% right in sign). RPBE met it. Trends between faces are barely tested. No measured case had a halogen, a precursor or a large ligand, or was on Mo or a silicide.", "In all 26 whole reactions that were checked against tabulated enthalpies (of metal halides, carbonyls and RuO₄), all four methods put the way from the gaseous precursor to the film too far uphill, by a mean 1.6 to 1.9 eV a molecule (47% to 57% of the mean size). Their spread doesn't show this error, and how it's shared among the steps is unknown.", "That check is of clean faces. Among spectators only two values were checked, water's binding among O on Ru and CO's barrier to burning among O on Rh (with 0.44 of a layer, against the measured 0.5), and the mean absolute error was 0.18 eV (20% of the mean size) in rev-vdW-DF2, 0.33 (37%) in r²SCAN+rVV10, 0.18 (21%) in optB88-vdW and 0.27 (30%) in RPBE. These are too few for a pass.", "A lower arrangement may exist. A fragment that is no step's reactant has seldom had such a start.", "Of 161 random states and tops on covered faces, a search twice as long from another seed found one lower by over 0.1 eV for 29 (18%), by 1.12 eV at most, and only a higher one for 25. It found one for 1 of the 2 that had none.", "In 14 random cases with no spin in the narrower cells, VASP's r²SCAN+rVV10 gave the saddles' heights over their two ends within 0.008 eV of this program's on average (1.0% of their mean size), and 0.04 eV at worst."], "outcome": "The top is a saddle that was converged on DFT's forces, with a negative curvature along its mode. DFT relaxations from its two sides gave the structures before and after it. Those could stop at 0.05 eV/Å, so either may be a shelf and no true minimum. It's the highest point of a path of several stages, not all of which DFT followed. An earlier saddle, 0.13 eV lower in rev-vdW-DF2, changes how the reactants are bound, and this top is from a further search that began beyond it.", "top_above_the_reactants_eV": {"covered": {"r²SCAN+rVV10": 1.35, "optB88-vdW": 1.71, "RPBE": 2.39}}, "top_above_the_free_molecule_eV": {"covered": {"r²SCAN+rVV10": -2.02, "optB88-vdW": -0.69, "RPBE": 3.98, "signs": "differ, but only by RPBE's"}}, "rates": {"about": "By transition-state theory, at kT/h over the highest in free energy of the top and the two sides, with no tunnelling, diffusion or count of equivalent paths. Where two fragments meet, a constant is per site, and is to be multiplied by both coverages. The adsorbate's atoms vibrate harmonically on a rigid slab, with imaginary modes and those under 50 cm⁻¹ raised to that, which understates the entropy of what is loosely bound. They leave out the layer's own vibrations and the entropy of its arrangements. The products apart have no energy here, so no rise to them is counted.", "°C": [200, 300, 400], "forward": {"rev-vdW-DF2_zero_point_change_to_the_top_eV": -0.07, "rev-vdW-DF2_prefactor_over_the_top_at_300_°C_per_s": "6.0e+12", "log10_rate_constant_per_s": {"rev-vdW-DF2": [-1.8, 0.8, 2.6], "r²SCAN+rVV10": [-0.9, 1.5, 3.2], "optB88-vdW": [-4.7, -1.6, 0.6], "RPBE": [-12.0, -7.6, -4.5], "range": [11.1, 9.1, 7.7], "range_without_RPBE": [3.8, 3.1, 2.6]}}, "from_the_gas": {"about": "Of an ideal gas that is trapped at every collision, and then either leaves or takes this step, on 15 sites a nm². It assumes a free way to where the path begins, which may be a ready hole in the layer, so the real chance may be orders of magnitude lower.", "collisions_per_site_and_s_at_10_Pa": [5100.0, 4600.0, 4300.0], "log10_chance_per_collision_if_the_way_in_is_free": {"rev-vdW-DF2": [0.0, 0.0, 0.0], "r²SCAN+rVV10": [0.0, 0.0, 0.0], "optB88-vdW": [-0.5, -1.7, -2.5], "RPBE": [-50.2, -42.7, -37.5], "range": [50.2, 42.7, 37.5], "range_without_RPBE": [0.5, 1.7, 2.5]}}}, "in_rev-vdW-DF2": {"apart": {"Ru(C2H5)Cp(CO)2*": "Ru to 3 Ru; C to 3 Ru; O to 1 Ru (×2); C to 2 Ru"}, "along_the_path": {"before": {"eV_against_the_top_on_the_structures_mesh": -0.15, "parting_Ru1–C15_Å": 2.21, "bonded": "Ru to 3 Ru; C to 1 Ru (×5); O to 1 Ru (×2); C to 4 Ru"}, "top": {"eV_against_the_top_on_the_structures_mesh": 0.0, "parting_Ru1–C15_Å": 2.69, "bonded": "Ru to 4 Ru; C to 1 Ru (×5); O to 1 Ru (×2); C to 4 Ru"}, "after": {"eV_against_the_top_on_the_structures_mesh": -0.04, "parting_Ru1–C15_Å": 2.98, "bonded": "Ru to 4 Ru; C to 1 Ru (×5); O to 1 Ru (×2); C to 4 Ru"}}, "at_the_top": {"bonds_to_the_slab_Å": {"Ru1–Ru(s)": [2.57, 2.87, 2.9, 2.97], "C9–Ru(s)": [2.15], "C11–Ru(s)": [2.36], "C13–Ru(s)": [2.26], "C17–Ru(s)": [2.34], "C19–Ru(s)": [2.12], "O20–Ru(s)": [2.23], "C21–Ru(s)": [2.01, 2.1, 2.2, 2.35], "O22–Ru(s)": [2.21]}, "own_bonds_Å": {"Ru1–C2": 2.15, "C2–C5": 1.52, "C9–C11": 1.45, "C11–C13": 1.42, "C13–C15": 1.43, "C15–C17": 1.45, "Ru1–C19": 1.88, "C19–O20": 1.22, "Ru1–C21": 2.26, "Ru1–O22": 2.16, "C21–O22": 1.3}, "bader_charge_e": -0.8, "bader_charges_e": {"Ru1": 0.6, "C2": -0.17, "C5": 0.03, "C9": -0.11, "C11": -0.1, "C13": -0.12, "C15": -0.09, "C17": -0.1, "C19": 0.62, "O20": -1.1, "C21": 0.18, "O22": -1.02}, "work_function_eV": {"the_layer_alone": 6.63, "with_it": 5.88}, "wavenumbers_cm-1": "34i 38 87 109 131 137 148 162 165 192 242 254 258 266 279 301 325 333 371 390 432 445 458 483 516 537 586 620 653 773 791 813 828 874 889 894 931 971 983 1001 1039 1051 1087 1123 1207 1214 1239 1289 1321 1364 1370 1388 1389 1437 1441 1553 2925 2927 2974 3016 3032 3081 3125 3151 3163 3220", "to_the_nearest_spectators_Å": ["H12–O(l) 2.14", "C19–O(l) 2.53", "H4–C(l) 2.59"]}}, "notes": ["Ru(C2H5)Cp(CO)2* is bound differently on the clean face (Ru to 4 Ru; C to 1 Ru (×4); O to 1 Ru (×2); C to 3 Ru), so the two faces' values are of unlike states.", "The clean face's top is no saddle.", "In RPBE the reactant lies above the free molecule at this structure, so barriers and rates from that state mean little there."], "doubts": ["The barrier to getting through the layer from the gas has no estimate here, and may be what limits this step."], "run_times": ["a search for a fragment's layers with the learned potential PET-MAD (170 atoms): 7,143 s on 16 vCPUs (AMD EPYC).", "anneals by molecular dynamics, and relaxations with a learned potential, and not DFT (130 atoms): 87 s on one shared H100.", "relaxations with a learned potential, and not DFT (130 atoms): 2 s on one shared H100.", "rev-vdW-DF2 relaxation of a slab in our DFT code, 4 runs (130 atoms): 490 to 1,223 s each on 16 vCPUs (Intel Xeon).", "rev-vdW-DF2 single point on a slab in our DFT code, with a search for lower electronic states, 3 runs (130 to 152 atoms): 95 to 1,047 s each on 16 vCPUs (Intel Xeon).", "a search for a fragment's poses with the learned potential PET-MAD (122 atoms): 2,779 s on 16 vCPUs (AMD EPYC).", "a search for a step's saddles with the learned potential PET-MAD, 5 runs (122 to 152 atoms): 3,929 to 5,872 s each on 16 vCPUs (AMD EPYC, AMD EPYC 9755, Intel Xeon).", "a search for a fragment's poses among spectators with the learned potential PET-MAD (152 atoms): 3,620 s on 16 vCPUs (Intel Xeon).", "rev-vdW-DF2 search for a saddle and its ends in our DFT code, with the learned potential PET-MAD choosing the steps, 4 runs (152 atoms): 1,552 to 8,631 s each on 16 vCPUs (AMD EPYC, AMD EPYC 9755).", "r²SCAN+rVV10 single point on a slab in our DFT code, with a search for lower electronic states, 2 runs (130 to 152 atoms): 406 to 411 s each on 16 vCPUs (AMD EPYC, Intel Xeon).", "optB88-vdW single point on a slab in our DFT code, with a search for lower electronic states, 2 runs (130 to 152 atoms): 90 to 94 s each on 16 vCPUs (AMD EPYC).", "RPBE single point on a slab in our DFT code, with a search for lower electronic states, 2 runs (130 to 152 atoms): 64 to 91 s each on 16 vCPUs (AMD EPYC, Intel Xeon).", "rev-vdW-DF2 force constants of an adsorbate by finite differences in our DFT code, 4 runs (152 atoms): 1,324 to 1,970 s each on 16 vCPUs (AMD EPYC, Intel Xeon)."]}